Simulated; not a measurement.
{"formula": "SiO2", "space_group": "Cc", "property": "effective masses", "method": {"name": "r²SCAN without spin–orbit coupling or phonons, as the bare bands' conductivity masses, averaged over each edge's carriers at 300 K", "program": "The DFT code and BoltzTraP2 26.3.1"}, "notes": ["A carrier's mass is the harmonic mean over directions.", "The distance to the next band is the least at one k-point, among the states within 0.1 eV of the edge.", "The remaining notes are on the crystal's structure and ground state.", "The gap in r²SCAN is typically 20 to 30% too narrow, by our tests."], "caution": "Some of these results are doubtful; see the notes after them.", "structure": {"cell": {"a": 5.057, "b": 8.607, "c": 8.279, "beta": 91.99}, "sites": [["Si", "4a", 0, 0.1255, 0], ["Si", "4a", 0.0026, 0.2103, 0.6257], ["O", "4a", 0.2988, 0.1554, 0.0672], ["O", "4a", 0.3003, 0.2716, 0.6038], ["O", "4a", 0.4401, 0.4424, 0.0177], ["O", "4a", 0.4638, 0.3282, 0.3129]], "relaxed_in": "r²SCAN", "starting_structure": "a calculated one from the Materials Project"}, "values": {"electron_mass_mₑ": 0.56, "electron_masses_by_direction_mₑ": {"at 14° from a": 0.56, "along b": 0.56, "at 14° from the normal to the ab plane": 0.56}, "electron_density_of_states_mass_mₑ": 0.56, "effective_density_of_conduction_states_at_300_K_per_cm3": 1e+19, "conduction_bottom_at": "Γ", "distance_to_the_next_conduction_band_eV": 2.19, "hole_mass_mₑ": 3.3, "hole_masses_by_direction_mₑ": {"at 4° from c": 1.4, "along b": 6.6, "at 4° from the normal to the bc plane": 18}, "hole_density_of_states_mass_mₑ": 5.8, "effective_density_of_valence_states_at_300_K_per_cm3": 3.5e+20, "valence_top_at": "Γ", "distance_to_the_next_valence_band_eV": 0.04}, "measured": ["Measured on SiO2 (amorphous): electron mass 0.5 m_e (film, tunnelling effective mass, thermally grown thin oxide, Fowler-Nordheim tunnelling)."], "ground_state": {"method": "r²SCAN", "program": "dft", "energy_above_hull_meV_per_atom": 8, "magnetic_order": "none"}, "notes_on_the_results": {"notes": ["The remaining notes are on the crystal's structure and ground state.", "The crystal lies 8 meV per atom above another structure of this formula, a measured one (COD 9005017) in space group P3_221."], "on_the_method": {"known_error": "We have no test on bands as narrow as its holes', whose masses depend strongly on the functional, and whose real carriers often hop as small polarons, while in our tests the electrons' masses of 12 semiconductors were 8% off HSE06's."}}, "run_times": {"this_property": ["r²SCAN single point with band energies (12 atoms, 48 k-points, bands at 88 k-points): 22 s on 4 vCPUs (AMD EPYC).", "r²SCAN single point with band energies, 4 runs (12 atoms, 48 k-points): from 5 s (bands at 124 k-points) to 14 s (bands at 320 k-points) on 16 vCPUs (AMD EPYC), summing to 40 s.", "BoltzTraP2, band interpolation and Boltzmann transport (12 atoms, 5 bands, 471 irreducible k-points): 7 s on 4 vCPUs (AMD EPYC).", "Together these used 13 vCPU-minutes."]}}